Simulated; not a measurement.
{"formula": "Na4Ni5O10", "space_group": "P-1", "property": "relaxed structure and formation energy", "method": {"name": "r²SCAN+U (U = 2.4 eV on Ni)", "program": "dft", "known_error": "On oxides and halides with a U in our tests, it missed measured formation enthalpies by 0.03 eV per atom and volumes by 1% on average. Its competing phases and elements may have used any of our builds. Put on one zero, their energies agreed within 0.13 meV per atom in nine of ten, but about one magnetic run in fifty ended in another state."}, "notes": ["A learned potential took the relaxation's first steps, and DFT finished it. No distortion of lower symmetry was looked for, except any that an order of spins or orbitals brings, so the crystal may be unstable against one.", "The hull is built from a list of measured and predicted phases of these elements, in the same method. Most of those were relaxed by a learned potential and then loosely by DFT, which in a few left the potential's cell as it was.", "The energies of the metals with a U, and of O₂, F₂ and Cl₂, each have a shift that is fitted to measured formation enthalpies.", "A label such as Na1 counts that element's sites, in the structure's order.", "The formation energy is relative to bcc Na, Ni's fitted energy and O₂'s fitted energy.", "The relaxed crystal is itself among the listed phases, one from the Materials Project.", "Its gap is called direct or indirect in the zone of the magnetic cell, which is twice as large as the crystal's primitive cell and folds its bands.", "In our tests on oxides of divalent Mn or Ni, the gap in r²SCAN with a U was mostly too narrow, by up to 1.8 eV.", "r²SCAN+U can choose the wrong magnetic order, or give one to a crystal that really has none."], "caution": "Some of these results are doubtful; see the notes after them.", "structure": {"cell": {"a": 5.12, "b": 6.266, "c": 6.847, "alpha": 110.05, "beta": 96.36, "gamma": 106.21}, "sites": [["Na", "2i", 0.1857, 0.8786, 0.3741], ["Na", "2i", 0.3993, 0.306, 0.8103], ["Ni", "1a", 0, 0, 0], ["Ni", "2i", 0.2037, 0.4027, 0.4026], ["Ni", "2i", 0.3983, 0.8006, 0.7958], ["O", "2i", 0.1021, 0.9051, 0.711], ["O", "2i", 0.1301, 0.4897, 0.6755], ["O", "2i", 0.316, 0.3185, 0.1408], ["O", "2i", 0.3321, 0.8856, 0.0737], ["O", "2i", 0.479, 0.7234, 0.5231]], "relaxed_in": "r²SCAN+U (U = 2.4 eV on Ni)", "before_relaxation": {"source": "a calculated one from the Materials Project", "space_group": "P-1", "cell": {"a": 5.106, "b": 6.239, "c": 6.824, "alpha": 109.79, "beta": 96.37, "gamma": 106.11}, "sites": [["Na", "2i", 0.1851, 0.8786, 0.3747], ["Na", "2i", 0.4003, 0.3069, 0.8111], ["Ni", "1a", 0, 0, 0], ["Ni", "2i", 0.2035, 0.4021, 0.402], ["Ni", "2i", 0.3988, 0.801, 0.7957], ["O", "2i", 0.1019, 0.9072, 0.7125], ["O", "2i", 0.1288, 0.4893, 0.674], ["O", "2i", 0.3114, 0.3169, 0.1398], ["O", "2i", 0.3287, 0.8853, 0.073], ["O", "2i", 0.4816, 0.7227, 0.5216]]}}, "values": {"formation_energy_eV_per_atom": -1.284, "energy_above_hull_meV_per_atom": 0, "band_gap_eV": 0.7, "gap_is_direct": false, "least_direct_gap_eV": 0.74, "density_g_per_cm3": 4.7, "volume_Å3_per_atom": 10.15, "magnetic_order": "antiferromagnetic", "kind_of_order_is_decided_in_this_method": false, "net_moment_μB_per_formula_unit": 0.0, "dimensions_of_bonding": 3, "is_polar": false, "nearest_neighbours_Å": {"Ni–O": 1.87, "Na–O": 2.28}, "neighbours": {"Na1 and Na2": "6 O at 2.28 to 2.41 Å", "Ni1": "6 O (2 at 2.02, 2 at 2.03 and 2 at 2.10 Å) [NiO₆ octahedron, angles 79 to 101°]", "Ni2": "6 O at 1.87 to 2.09 Å [NiO₆ octahedron, uneven bonds, angles 79 to 101°]", "Ni3": "6 O (1 at 1.87, 4 at 1.89 and 1 at 1.92 Å) [NiO₆ octahedron, angles 81 to 97°]", "O1 and O5": "3 Ni at 1.89 to 2.08 Å and 3 Na at 2.32 to 2.41 Å", "O2 and O3": "3 Ni at 1.87 to 2.09 Å and 2 Na at 2.28 to 2.33 Å", "O4": "3 Ni (2 at 1.89 and 1 at 2.10 Å) and 2 Na at 2.28 and 2.30 Å"}, "shortest_distances_of_other_pairs_Å": {"Na–Na": 2.72, "Ni–Ni": 2.81, "Na–Ni": 3.04}, "lowest_mixture_of_other_formulas": [{"formula": "Na2Ni3O6", "space_group": "C2/m", "share_of_atoms": 0.579, "formation_energy_eV_per_atom": -1.23, "structure_is_by_analogy": true}, {"formula": "NaNiO2", "space_group": "C2/m", "share_of_atoms": 0.421, "formation_energy_eV_per_atom": -1.359, "structure_is_from": "the Materials Project"}], "energy_above_that_mixture_meV_per_atom": 0}, "notes_on_the_results": {"notes": ["Through its 6 O, Na1 shares edges with 5 Na and 6 Ni, and corners with 6 Ni. Through its 6 O, Na2 shares edges with 4 Na and 6 Ni, and corners with 6 Ni. Through its 6 O, Ni1 shares edges with 4 Na and 6 Ni, and corners with 6 Na. Through its 6 O, Ni2 shares edges with 5 Na and 6 Ni, and corners with 5 Na. Through its 6 O, Ni3 shares edges with 5 Na and 6 Ni, and corners with 4 Na.", "Another structure of this formula, one built by analogy with a form of Li₄Ni₅O₁₀, in space group P1, lies 9 meV per atom above the crystal.", "The magnetic order is undecided, since the lowest states are too close to rank with confidence.", "The gap depends on the order: in r²SCAN+U and on the same k-points, another state, with a net moment of 2.0 μB per formula unit, has a gap that is 0.07 eV wider.", "Occupations of the d shells' natural orbitals, out of 1 for each spin, with U = 2.4 eV on Ni: Ni1, majority 1.00 × 2, 0.99 × 3 and minority 1.00, 0.99, 0.98, 0.17, 0.15; Ni2, majority 1.00 × 2, 0.99 × 2, 0.60 and minority 0.99 × 3, 0.36, 0.24; Ni3, majority 1.00 × 3, 0.55, 0.54 and minority 1.00 × 3, 0.53, 0.51.", "The electrons with a U may settle in several states, and this is the lowest that a search found in this cell."]}, "run_times": {"relaxation_and_ground_state": ["The learned potential PET-OMat, first guess at the structure, which DFT may not use (19 atoms): 12 s on 4 vCPUs (AMD EPYC).", "r²SCAN+U single point, 8 runs (spin-polarised): from 16 s (19 atoms, 48 k-points) to 61 s (38 atoms, 18 k-points, light settings) on 4 vCPUs, summing to 3.9 min.", "r²SCAN+U single point, 3 runs (spin-polarised): from 4 s (19 atoms, 288 k-points) to 5 s (38 atoms, 144 k-points) on one H100 GPU, summing to 13 s.", "r²SCAN+U single point, 3 runs (19 atoms, spin-polarised): from 12 s (48 k-points) to 36 s (240 k-points) on 16 vCPUs, summing to 63 s.", "r²SCAN+U search for the lowest filling of the orbitals, 3 runs (spin-polarised, light settings): from 32 s (38 atoms, 9 k-points) to 2.6 min (19 atoms, 12 k-points) on 4 vCPUs, summing to 4.1 min.", "r²SCAN+U relaxation, 3 runs (spin-polarised): from 6 s (19 atoms, 120 k-points, 9 steps) to 9 s (19 atoms, 288 k-points, 6 steps) on one H100 GPU, summing to 23 s.", "r²SCAN+U single point, 20 runs: from 10 s (19 atoms, 120 k-points, light settings) to 47 s (38 atoms, 48 k-points, spin-polarised, light settings) on 16 vCPUs, summing to 8.3 min.", "r²SCAN+U single point with band energies, 3 runs (38 atoms, 144 k-points, spin-polarised): from 5 s (bands at 15 k-points) to 6 s (bands at 213 k-points) on one H100 GPU, summing to 17 s.", "Together these used 3.0 vCPU-hours and 52 s of an H100."]}}